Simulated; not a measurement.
{"formula": "YNi5Si2", "space_group": "Immm", "property": "relaxed structure and formation energy", "method": {"name": "r²SCAN", "program": "dft", "known_error": "On alloys and other crystals with few anions or none in our tests, it missed measured formation enthalpies by 0.05 eV per atom and volumes by 1.5% on average. Its competing phases and elements may have used one too. Put on one zero, their energies agreed within 0.13 meV per atom in nine of ten, but about one magnetic run in fifty ended in another state."}, "notes": ["A learned potential took the relaxation's first steps, and DFT finished it. No distortion of lower symmetry was looked for, except any that an order of spins or orbitals brings, so the crystal may be unstable against one.", "The hull is built from a list of measured and predicted phases of these elements, in the same method. Most of those were relaxed by a learned potential and then loosely by DFT, which in a few left the potential's cell as it was.", "In our tests the cohesive energies of 22 transition metals missed by 0.4 eV per atom on average, and a compound carries its elements' errors in proportion.", "The states at the Fermi level are averaged over about 0.1 eV.", "A label such as Ni1 counts that element's sites, in the structure's order.", "The formation energy is relative to hcp Y (ferromagnetic in r²SCAN, unlike the real metal; the moments lower it by about 40 meV per atom), ferromagnetic fcc Ni and diamond Si.", "Our list of phases has no other structure of this formula, so none was compared."], "values": {"formation_energy_eV_per_atom": -0.594, "energy_above_hull_meV_per_atom": 34, "cohesive_energy_eV_per_atom": 5.18, "band_gap_eV": 0.0, "states_at_fermi_level_per_eV_per_atom": 0.48, "unenhanced_sommerfeld_coefficient_mJ_per_K2_per_mol_of_atoms": 1.14, "density_g_per_cm3": 6.95, "volume_Å3_per_atom": 13.1, "magnetic_order": "none", "dimensions_of_bonding": 3, "is_polar": false, "nearest_neighbours_Å": {"Ni–Si": 2.21, "Y–Si": 2.91}, "neighbours": {"Y": "4 Si at 2.91 Å, 14 Ni (8 at 3.02, 2 at 3.26 and 4 at 3.39 Å) and 2 Y at 3.57 Å", "Ni1": "2 Si at 2.21 Å (180° apart), 8 Ni at 2.55 Å and 2 Y at 3.26 Å", "Ni2": "3 Si (1 at 2.25 and 2 at 2.33 Å), 6 Ni (1 at 2.45, 2 at 2.55 and 3 at 2.68 Å) and 2 Y at 3.02 Å", "Si": "7 Ni (1 at 2.21, 2 at 2.25 and 4 at 2.33 Å) and 2 Y at 2.91 Å"}, "shortest_distances_of_other_pairs_Å": {"Si–Si": 3.57}, "lowest_mixture_of_other_formulas": [{"formula": "YNi5Si3", "space_group": "Pnma", "share_of_atoms": 0.5, "formation_energy_eV_per_atom": -0.712, "structure_is_from": "the Materials Project"}, {"formula": "YNi4Si", "space_group": "Cmmm", "share_of_atoms": 0.333, "formation_energy_eV_per_atom": -0.588, "structure_is_from": "the Materials Project"}, {"formula": "YNi9Si2", "space_group": "I4_1/amd", "share_of_atoms": 0.167, "formation_energy_eV_per_atom": -0.46, "structure_is_by_analogy": true}], "energy_above_that_mixture_meV_per_atom": 34}, "structure": {"cell": {"a": 3.568, "b": 6.516, "c": 9.016}, "sites": [["Y", "2a", 0, 0, 0], ["Ni", "2d", 0.5, 0, 0.5], ["Ni", "8l", 0, 0.1878, 0.3512], ["Si", "4j", 0.5, 0, 0.255]], "relaxed_in": "r²SCAN", "before_relaxation": {"source": "a calculated one from the Alexandria database", "space_group": "Immm", "cell": {"a": 3.59, "b": 6.593, "c": 9.088}, "sites": [["Y", "2a", 0, 0, 0], ["Ni", "2d", 0.5, 0, 0.5], ["Ni", "8l", 0, 0.1882, 0.3516], ["Si", "4j", 0.5, 0, 0.254]]}}, "notes_on_the_results": {"notes": ["The relaxed crystal is itself among the listed phases, one from Alexandria.", "No lower state came from starting with parallel or opposed spins."]}, "run_times": {"relaxation_and_ground_state": ["The learned potential PET-OMat, first guess at the structure, which DFT may not use (8 atoms): 9 s on 4 vCPUs (AMD EPYC).", "r²SCAN single point, 8 runs: from 7 s (8 atoms, 80 k-points, spin-polarised) to 35 s (16 atoms, 144 k-points, spin-polarised, light settings) on 4 vCPUs (AMD EPYC), summing to 2.1 min.", "r²SCAN single point, 3 runs (16 atoms, spin-polarised, light settings): from 13 s (144 k-points) to 19 s (180 k-points) on 16 vCPUs (AMD EPYC), summing to 47 s.", "r²SCAN relaxation (8 atoms, 384 k-points, 6 steps): 9 s on 16 vCPUs (AMD EPYC).", "r²SCAN single point with band energies (8 atoms, 576 k-points, bands at 353 k-points): 11 s on 16 vCPUs (AMD EPYC).", "Together these used 27 vCPU-minutes."]}}